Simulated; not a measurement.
{"series": "Core levels after adsorption of SiMe3Cl on amorphous HfO₂", "what_changes": "how the surface is ended", "about": "These values are gathered from the members' own records, and the series may have further members that aren't given here. A pair of members is compared in the methods that have both. The methods disagree on it if two put it in opposite orders, each by more than any stated margin, and it's otherwise too close to tell if one is within that margin. Signs are counted likewise. A percentage is null where the mean size is within the margin. Agreement between methods doesn't show that they're right.", "quantities": [{"quantity": "Si 2p3/2 binding energy from the clean face's vacuum level, in eV", "methods_and_checks": ["Plane-wave PAW DFT in VASP 6.6.1, as the difference of total energies with and without a core hole, corrected on a surface for the hole's periodic images. Each functional takes the same structure, which r²SCAN+rVV10 in our DFT code relaxed, mostly from a learned potential's proposal. Each element's binding energies are tied to one measured line, so the functionals' agreement on their size shows little, and it's their changes between members that test them. The runs have a frozen core, and on our test molecules r²SCAN's 2p shifts of Al, Si, P and S were on average 6 to 7% larger than all-electron PySCF's, by up to 0.6 eV, and some metals' were off by as large a share or more. A small shift whose initial- and final-state parts nearly cancel can be off by a larger one. A member with unlike atoms of an element gives the sort that its note names. Unless the quantity names an element, that atom can be of another element from one member to the next, as the one that binds comes first. Outside metals each face has its own zero, its vacuum level, so a change of binding energy between faces includes that of their potentials, and spectra wouldn't show it as it stands. Members can differ in their site and coverage, and their own records have the known errors."], "members": [{"member": "amorphous HfO₂ with 6.7 F per nm²", "note": "2p3/2 of Si in SiMe3Cl, bonded to 3 C and Cl; its sort is unchecked against measurements", "r²SCAN": 107.23, "HSE06": 107.29, "PBEsol": 107.12}, {"member": "amorphous HfO₂ with 6.7 OH per nm²", "note": "2p3/2 of Si in SiMe3Cl, bonded to 3 C and Cl; its sort is unchecked against measurements", "r²SCAN": 106.22, "HSE06": 106.27, "PBEsol": 106.12}], "agreement": {"margin": 0.1, "all methods": {"on_each_member's_sign": {"agree": 2, "disagree": 0}, "on_each_pair's_order": {"agree": 1, "disagree": 0}}, "HSE06 against r²SCAN": {"on_each_member's_sign": {"agree": 2, "disagree": 0}, "on_each_pair's_order": {"agree": 1, "disagree": 0}, "mean_difference": 0.055, "mean_absolute_difference_as_percent_of_the_mean_size": 0.1, "mean_absolute_difference_in_changes_between_members_as_percent_of_their_mean_size": 1.0}, "PBEsol against r²SCAN": {"on_each_member's_sign": {"agree": 2, "disagree": 0}, "on_each_pair's_order": {"agree": 1, "disagree": 0}, "mean_difference": -0.105, "mean_absolute_difference_as_percent_of_the_mean_size": 0.1, "mean_absolute_difference_in_changes_between_members_as_percent_of_their_mean_size": 1.0}}}, {"quantity": "shift from free SiMe3Cl's Si bonded to 3 C and Cl, in eV", "methods_and_checks": ["Plane-wave PAW DFT in VASP 6.6.1, as the difference of total energies with and without a core hole, corrected on a surface for the hole's periodic images. Each functional takes the same structure, which r²SCAN+rVV10 in our DFT code relaxed, mostly from a learned potential's proposal. Each element's binding energies are tied to one measured line, so the functionals' agreement on their size shows little, and it's their changes between members that test them. The runs have a frozen core, and on our test molecules r²SCAN's 2p shifts of Al, Si, P and S were on average 6 to 7% larger than all-electron PySCF's, by up to 0.6 eV, and some metals' were off by as large a share or more. A small shift whose initial- and final-state parts nearly cancel can be off by a larger one. A member with unlike atoms of an element gives the sort that its note names. Unless the quantity names an element, that atom can be of another element from one member to the next, as the one that binds comes first. Outside metals each face has its own zero, its vacuum level, so a change of binding energy between faces includes that of their potentials, and spectra wouldn't show it as it stands. Members can differ in their site and coverage, and their own records have the known errors."], "members": [{"member": "amorphous HfO₂ with 6.7 F per nm²", "note": "2p3/2 of Si in SiMe3Cl, bonded to 3 C and Cl; counted from free SiMe3Cl's Si bonded to 3 C and Cl; its sort is unchecked against measurements", "r²SCAN": 0.31, "HSE06": 0.34, "PBEsol": 0.23}, {"member": "amorphous HfO₂ with 6.7 OH per nm²", "note": "2p3/2 of Si in SiMe3Cl, bonded to 3 C and Cl; counted from free SiMe3Cl's Si bonded to 3 C and Cl; its sort is unchecked against measurements", "r²SCAN": -0.7, "HSE06": -0.68, "PBEsol": -0.78}], "agreement": {"margin": 0.1, "all methods": {"on_each_member's_sign": {"agree": 2, "disagree": 0}, "on_each_pair's_order": {"agree": 1, "disagree": 0}}, "HSE06 against r²SCAN": {"on_each_member's_sign": {"agree": 2, "disagree": 0}, "on_each_pair's_order": {"agree": 1, "disagree": 0}, "mean_difference": 0.025, "mean_absolute_difference_as_percent_of_the_mean_size": 5.0, "mean_absolute_difference_in_changes_between_members_as_percent_of_their_mean_size": 1.0}, "PBEsol against r²SCAN": {"on_each_member's_sign": {"agree": 2, "disagree": 0}, "on_each_pair's_order": {"agree": 1, "disagree": 0}, "mean_difference": -0.08, "mean_absolute_difference_as_percent_of_the_mean_size": 15.8, "mean_absolute_difference_in_changes_between_members_as_percent_of_their_mean_size": 0.0}}}, {"quantity": "Cl 2p3/2 binding energy from the clean face's vacuum level, in eV", "methods_and_checks": ["Plane-wave PAW DFT in VASP 6.6.1, as the difference of total energies with and without a core hole, corrected on a surface for the hole's periodic images. Each functional takes the same structure, which r²SCAN+rVV10 in our DFT code relaxed, mostly from a learned potential's proposal. Each element's binding energies are tied to one measured line, so the functionals' agreement on their size shows little, and it's their changes between members that test them. The runs have a frozen core, and on our test molecules r²SCAN's 2p shifts of Al, Si, P and S were on average 6 to 7% larger than all-electron PySCF's, by up to 0.6 eV, and some metals' were off by as large a share or more. A small shift whose initial- and final-state parts nearly cancel can be off by a larger one. A member with unlike atoms of an element gives the sort that its note names. Unless the quantity names an element, that atom can be of another element from one member to the next, as the one that binds comes first. Outside metals each face has its own zero, its vacuum level, so a change of binding energy between faces includes that of their potentials, and spectra wouldn't show it as it stands. Members can differ in their site and coverage, and their own records have the known errors."], "members": [{"member": "amorphous HfO₂ with 6.7 F per nm²", "note": "2p3/2 of Cl in SiMe3Cl, bonded to Si, and to Hf of the surface; its sort is unchecked against measurements", "r²SCAN": 205.78, "HSE06": 205.78, "PBEsol": 205.68}, {"member": "amorphous HfO₂ with 6.7 OH per nm²", "note": "2p3/2 of Cl in SiMe3Cl, bonded to Si, and to Hf of the surface; its sort is unchecked against measurements", "r²SCAN": 204.66, "HSE06": 204.65, "PBEsol": 204.56}], "agreement": {"margin": 0.1, "all methods": {"on_each_member's_sign": {"agree": 2, "disagree": 0}, "on_each_pair's_order": {"agree": 1, "disagree": 0}}, "HSE06 against r²SCAN": {"on_each_member's_sign": {"agree": 2, "disagree": 0}, "on_each_pair's_order": {"agree": 1, "disagree": 0}, "mean_difference": -0.005, "mean_absolute_difference_as_percent_of_the_mean_size": 0.0, "mean_absolute_difference_in_changes_between_members_as_percent_of_their_mean_size": 0.9}, "PBEsol against r²SCAN": {"on_each_member's_sign": {"agree": 2, "disagree": 0}, "on_each_pair's_order": {"agree": 1, "disagree": 0}, "mean_difference": -0.1, "mean_absolute_difference_as_percent_of_the_mean_size": 0.0, "mean_absolute_difference_in_changes_between_members_as_percent_of_their_mean_size": 0.0}}}, {"quantity": "shift from free SiMe3Cl's Cl bonded to Si, in eV", "methods_and_checks": ["Plane-wave PAW DFT in VASP 6.6.1, as the difference of total energies with and without a core hole, corrected on a surface for the hole's periodic images. Each functional takes the same structure, which r²SCAN+rVV10 in our DFT code relaxed, mostly from a learned potential's proposal. Each element's binding energies are tied to one measured line, so the functionals' agreement on their size shows little, and it's their changes between members that test them. The runs have a frozen core, and on our test molecules r²SCAN's 2p shifts of Al, Si, P and S were on average 6 to 7% larger than all-electron PySCF's, by up to 0.6 eV, and some metals' were off by as large a share or more. A small shift whose initial- and final-state parts nearly cancel can be off by a larger one. A member with unlike atoms of an element gives the sort that its note names. Unless the quantity names an element, that atom can be of another element from one member to the next, as the one that binds comes first. Outside metals each face has its own zero, its vacuum level, so a change of binding energy between faces includes that of their potentials, and spectra wouldn't show it as it stands. Members can differ in their site and coverage, and their own records have the known errors."], "members": [{"member": "amorphous HfO₂ with 6.7 F per nm²", "note": "2p3/2 of Cl in SiMe3Cl, bonded to Si, and to Hf of the surface; counted from free SiMe3Cl's Cl bonded to Si; its sort is unchecked against measurements", "r²SCAN": 0.46, "HSE06": 0.48, "PBEsol": 0.35}, {"member": "amorphous HfO₂ with 6.7 OH per nm²", "note": "2p3/2 of Cl in SiMe3Cl, bonded to Si, and to Hf of the surface; counted from free SiMe3Cl's Cl bonded to Si; its sort is unchecked against measurements", "r²SCAN": -0.66, "HSE06": -0.65, "PBEsol": -0.76}], "agreement": {"margin": 0.1, "all methods": {"on_each_member's_sign": {"agree": 2, "disagree": 0}, "on_each_pair's_order": {"agree": 1, "disagree": 0}}, "HSE06 against r²SCAN": {"on_each_member's_sign": {"agree": 2, "disagree": 0}, "on_each_pair's_order": {"agree": 1, "disagree": 0}, "mean_difference": 0.015, "mean_absolute_difference_as_percent_of_the_mean_size": 2.7, "mean_absolute_difference_in_changes_between_members_as_percent_of_their_mean_size": 0.9}, "PBEsol against r²SCAN": {"on_each_member's_sign": {"agree": 2, "disagree": 0}, "on_each_pair's_order": {"agree": 1, "disagree": 0}, "mean_difference": -0.105, "mean_absolute_difference_as_percent_of_the_mean_size": 18.8, "mean_absolute_difference_in_changes_between_members_as_percent_of_their_mean_size": 0.9}}}, {"quantity": "C 1s binding energy from the clean face's vacuum level, in eV", "methods_and_checks": ["Plane-wave PAW DFT in VASP 6.6.1, as the difference of total energies with and without a core hole, corrected on a surface for the hole's periodic images. Each functional takes the same structure, which r²SCAN+rVV10 in our DFT code relaxed, mostly from a learned potential's proposal. Each element's binding energies are tied to one measured line, so the functionals' agreement on their size shows little, and it's their changes between members that test them. The runs have a frozen core, and on our test molecules r²SCAN's 2p shifts of Al, Si, P and S were on average 6 to 7% larger than all-electron PySCF's, by up to 0.6 eV, and some metals' were off by as large a share or more. A small shift whose initial- and final-state parts nearly cancel can be off by a larger one. A member with unlike atoms of an element gives the sort that its note names. Unless the quantity names an element, that atom can be of another element from one member to the next, as the one that binds comes first. Outside metals each face has its own zero, its vacuum level, so a change of binding energy between faces includes that of their potentials, and spectra wouldn't show it as it stands. Members can differ in their site and coverage, and their own records have the known errors."], "members": [{"member": "amorphous HfO₂ with 6.7 F per nm²", "note": "1s of C in SiMe3Cl, bonded to 3 H and Si; its sort is unchecked against measurements", "r²SCAN": 290.46, "HSE06": 290.51, "PBEsol": 290.44}, {"member": "amorphous HfO₂ with 6.7 OH per nm²", "note": "1s of C in SiMe3Cl, bonded to 3 H and Si; its sort is unchecked against measurements", "r²SCAN": 289.2, "HSE06": 289.24, "PBEsol": 289.18}], "agreement": {"margin": 0.1, "all methods": {"on_each_member's_sign": {"agree": 2, "disagree": 0}, "on_each_pair's_order": {"agree": 1, "disagree": 0}}, "HSE06 against r²SCAN": {"on_each_member's_sign": {"agree": 2, "disagree": 0}, "on_each_pair's_order": {"agree": 1, "disagree": 0}, "mean_difference": 0.045, "mean_absolute_difference_as_percent_of_the_mean_size": 0.0, "mean_absolute_difference_in_changes_between_members_as_percent_of_their_mean_size": 0.8}, "PBEsol against r²SCAN": {"on_each_member's_sign": {"agree": 2, "disagree": 0}, "on_each_pair's_order": {"agree": 1, "disagree": 0}, "mean_difference": -0.02, "mean_absolute_difference_as_percent_of_the_mean_size": 0.0, "mean_absolute_difference_in_changes_between_members_as_percent_of_their_mean_size": 0.0}}}, {"quantity": "shift from free SiMe3Cl's C bonded to 3 H and Si, in eV", "methods_and_checks": ["Plane-wave PAW DFT in VASP 6.6.1, as the difference of total energies with and without a core hole, corrected on a surface for the hole's periodic images. Each functional takes the same structure, which r²SCAN+rVV10 in our DFT code relaxed, mostly from a learned potential's proposal. Each element's binding energies are tied to one measured line, so the functionals' agreement on their size shows little, and it's their changes between members that test them. The runs have a frozen core, and on our test molecules r²SCAN's 2p shifts of Al, Si, P and S were on average 6 to 7% larger than all-electron PySCF's, by up to 0.6 eV, and some metals' were off by as large a share or more. A small shift whose initial- and final-state parts nearly cancel can be off by a larger one. A member with unlike atoms of an element gives the sort that its note names. Unless the quantity names an element, that atom can be of another element from one member to the next, as the one that binds comes first. Outside metals each face has its own zero, its vacuum level, so a change of binding energy between faces includes that of their potentials, and spectra wouldn't show it as it stands. Members can differ in their site and coverage, and their own records have the known errors."], "members": [{"member": "amorphous HfO₂ with 6.7 F per nm²", "note": "1s of C in SiMe3Cl, bonded to 3 H and Si; counted from free SiMe3Cl's C bonded to 3 H and Si; its sort is unchecked against measurements", "r²SCAN": 0.31, "HSE06": 0.34, "PBEsol": 0.24}, {"member": "amorphous HfO₂ with 6.7 OH per nm²", "note": "1s of C in SiMe3Cl, bonded to 3 H and Si; counted from free SiMe3Cl's C bonded to 3 H and Si; its sort is unchecked against measurements", "r²SCAN": -0.95, "HSE06": -0.93, "PBEsol": -1.02}], "agreement": {"margin": 0.1, "all methods": {"on_each_member's_sign": {"agree": 2, "disagree": 0}, "on_each_pair's_order": {"agree": 1, "disagree": 0}}, "HSE06 against r²SCAN": {"on_each_member's_sign": {"agree": 2, "disagree": 0}, "on_each_pair's_order": {"agree": 1, "disagree": 0}, "mean_difference": 0.025, "mean_absolute_difference_as_percent_of_the_mean_size": 4.0, "mean_absolute_difference_in_changes_between_members_as_percent_of_their_mean_size": 0.8}, "PBEsol against r²SCAN": {"on_each_member's_sign": {"agree": 2, "disagree": 0}, "on_each_pair's_order": {"agree": 1, "disagree": 0}, "mean_difference": -0.07, "mean_absolute_difference_as_percent_of_the_mean_size": 11.1, "mean_absolute_difference_in_changes_between_members_as_percent_of_their_mean_size": 0.0}}}, {"quantity": "shift from the substrate's own line, of a surface atom that the species has changed, in eV", "methods_and_checks": ["Plane-wave PAW DFT in VASP 6.6.1, as the difference of total energies with and without a core hole, corrected on a surface for the hole's periodic images. Each functional takes the same structure, which r²SCAN+rVV10 in our DFT code relaxed, mostly from a learned potential's proposal. Each element's binding energies are tied to one measured line, so the functionals' agreement on their size shows little, and it's their changes between members that test them. The runs have a frozen core, and on our test molecules r²SCAN's 2p shifts of Al, Si, P and S were on average 6 to 7% larger than all-electron PySCF's, by up to 0.6 eV, and some metals' were off by as large a share or more. A small shift whose initial- and final-state parts nearly cancel can be off by a larger one. A member with unlike atoms of an element gives the sort that its note names. Unless the quantity names an element, that atom can be of another element from one member to the next, as the one that binds comes first. Outside metals each face has its own zero, its vacuum level, so a change of binding energy between faces includes that of their potentials, and spectra wouldn't show it as it stands. Members can differ in their site and coverage, and their own records have the known errors."], "members": [{"member": "amorphous HfO₂ with 6.7 F per nm²", "note": "4f7/2 of surface Hf bonded to 5 O and F, and to Cl of the species; its sort is unchecked against measurements", "r²SCAN": 0.69, "HSE06": 0.71, "PBEsol": 0.64}, {"member": "amorphous HfO₂ with 6.7 OH per nm²", "note": "4f7/2 of surface Hf bonded to 6 O, and to Cl of the species; its sort is unchecked against measurements", "r²SCAN": 0.27, "HSE06": 0.29, "PBEsol": 0.24}], "agreement": {"margin": 0.1, "all methods": {"on_each_member's_sign": {"agree": 2, "disagree": 0}, "on_each_pair's_order": {"agree": 1, "disagree": 0}}, "HSE06 against r²SCAN": {"on_each_member's_sign": {"agree": 2, "disagree": 0}, "on_each_pair's_order": {"agree": 1, "disagree": 0}, "mean_difference": 0.02, "mean_absolute_difference_as_percent_of_the_mean_size": 4.2, "mean_absolute_difference_in_changes_between_members_as_percent_of_their_mean_size": 0.0}, "PBEsol against r²SCAN": {"on_each_member's_sign": {"agree": 2, "disagree": 0}, "on_each_pair's_order": {"agree": 1, "disagree": 0}, "mean_difference": -0.04, "mean_absolute_difference_as_percent_of_the_mean_size": 8.3, "mean_absolute_difference_in_changes_between_members_as_percent_of_their_mean_size": 4.8}}}]}